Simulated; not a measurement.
{"formula": "BiNpBr6", "space_group": "C2/m", "property": "orbital make-up of the electronic states", "method": {"name": "r²SCAN+rVV10, with Löwdin's projections of the states", "program": "our DFT code", "known_error": "In our tests on 61 crystals, our DFT code and VASP agreed within 0.05 eV on a centre and 1 point on a share nine times in ten, but another choice of orbitals often changes a share by 10 to 60% of itself, and typically moves a centre by 0.1 eV, or by 0.3 for an early metal's d and 0.7 for a metal's p."}, "notes": ["Our DFT code projects the states on free atoms' orbitals, made orthogonal by Löwdin's method, and our own script averages over energy, so counts and shares are approximate.", "A shell's centre is the mean energy of the middle 80% of its filled states, over all its element's atoms, and its marks are the means around their 10% and 90% points. Its count includes its share of the bonds, so a formally empty shell has one too.", "Energies are from the valence-band top, and states are counted down to −12 eV, or −17 for Bi 6s, Bi 6p, Np 6d and Br 4p. A shell may have gaps between its marks, so its centre is a mean and needn't be a level. Weight in a distant band can pull a mark far out, and the centre too.", "In reality the 5f states of Np are much changed by spin–orbit coupling and by correlation, which are left out, so their figures are only a rough guide.", "The shares of the highest filled and the lowest empty state are means over any states that are degenerate with them. Those within 0.3 eV can differ, since a flatter band nearby can outweigh that state.", "The rest of the states lies in shells that aren't named, such as most elements' outer s, or in no orbital, as between the atoms. Most metals' empty p shells aren't projected on, so their neighbours' counts and shares take in part of that weight.", "The d shell of Np is wide enough to take in part of the neighbours' states, so its weight in the filled states can be too high.", "These states are calculated without spin–orbit coupling, which would split Bi 6p and Br 4p, and could mix or swap the make-up of the band edges.", "The remaining notes are on the crystal's structure and ground state.", "A partly filled 5f shell has several states in r²SCAN, and a calculation can end in one that is up to 0.1 eV per atom above the lowest, with another gap and another ranking of the magnetic orders.", "The ground state's moments on neptunium are the spins alone, without the orbital moments that spin–orbit coupling brings. The real moments on neptunium, and their order, may be quite different, or they may vanish.", "r²SCAN puts the filled 5f levels of neptunium too high and the empty ones too low, so the real gap may be much wider than r²SCAN's, as it was by 1.5 to 2 eV in our tests of three dioxides.", "The ground state's two gaps alone don't show whether spin–orbit coupling has inverted the bands.", "With spin–orbit coupling a gap in r²SCAN+rVV10 is usually too narrow, unless the bands are inverted, so it needn't be nearer the real one than the gap without.", "r²SCAN+rVV10 can choose the wrong magnetic order, or give one to a crystal that really has none."], "caution": "The crystal's structure or ground state is in some doubt; see the notes after the results.", "values": {"filled_shells": {"Bi 6s": {"electrons_per_atom": 2.0, "centre_eV": -10.9, "lower_mark_eV": -14.1, "upper_mark_eV": -4.3}, "Bi 6p": {"electrons_per_atom": 2.0, "centre_eV": null, "lower_mark_eV": null, "upper_mark_eV": -4.0}, "Np 6d": {"electrons_per_atom": 1.7, "centre_eV": null, "lower_mark_eV": null, "upper_mark_eV": -2.5}, "Np 5f": {"electrons_per_atom": 4.2, "centre_eV": -0.33, "lower_mark_eV": -1.9, "upper_mark_eV": -0.1}, "Br 4p": {"electrons_per_atom": 5.3, "centre_eV": -2.96, "lower_mark_eV": -4.6, "upper_mark_eV": -2.0}}, "shares_within_0.3_eV_of_the_valence_band_top_percent": {"Np 5f": 90, "Br 4p": 8, "Bi 6p": 1, "the rest": 1}, "shares_within_0.3_eV_of_the_conduction_band_bottom_percent": {"Np 5f": 71, "Bi 6p": 16, "Br 4p": 5, "Np 6d": 3, "the rest": 5}, "shares_of_the_highest_filled_state_percent": {"Np 5f": 86, "Br 4p": 13, "Bi 6s": 1, "the rest": 1}, "shares_of_the_lowest_empty_state_percent": {"Bi 6p": 46, "Np 5f": 19, "Br 4p": 10, "Np 6d": 9, "the rest": 17}, "other_spins_edge_below_the_valence_band_top_eV": 1.66, "other_spins_edge_above_the_conduction_band_bottom_eV": 0.21, "top_and_bottom_have_opposite_spins": false}, "structure": {"cell": {"a": 7.085, "b": 11.753, "c": 7.084, "beta": 107.7}, "sites": [["Bi", "2a", 0, 0, 0], ["Np", "2d", 0, 0.5, 0.5], ["Br", "4i", 0.2509, 0, 0.7514], ["Br", "8j", 0.2469, 0.1694, 0.249]], "relaxed_in": "r²SCAN+rVV10", "starting_structure": "a calculated one from the Alexandria database"}, "ground_state": {"method": "r²SCAN+rVV10", "program": "our DFT code", "energy_above_hull_meV_per_atom": 77, "magnetic_order": "ferromagnetic", "kind_of_order_is_decided_in_this_method": false}, "notes_on_the_results": {"notes": ["Part of Bi 6p lies far down, among the s bands, which pull its lower mark down to −13.4 eV, and can pull its centre too, which comes out at −5.40 eV, so neither is given as a value.", "Part of Np 6d lies far down, among the s bands, which pull its lower mark down to −15.3 eV, and can pull its centre too, which comes out at −5.21 eV, so neither is given as a value.", "The remaining notes are on the crystal's structure and ground state.", "The magnetic order is undecided, since the lowest states are too close to rank with confidence.", "The magnetic order is in doubt, since the runs that ranked the orders may have filled the orbitals differently."]}, "run_times": {"this_property": ["Our DFT code, r²SCAN+rVV10 single point with density of states (8 atoms, 100 k-points, 900-point k-mesh for the density of states, spin-polarised): 95 s on 16 vCPUs (Intel Xeon)."]}}